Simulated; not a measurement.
{"formula": "Ta3SI7", "space_group": "P3m1", "property": "spin–orbit splittings at the band edges", "method": {"name": "r²SCAN with spin–orbit coupling", "program": "dft", "known_error": "In our tests on 11 semiconductors with no atom heavier than tellurium, r²SCAN's split-off energies were typically 5% under the measured ones (in Carrier and Wei, arXiv:cond-mat/0403409), while its gaps are usually too narrow, and its spin splittings have had only one test against measurement (Sakano et al., arXiv:1205.3005)."}, "notes": ["The bands, and so the gap, were made self-consistent with spin–orbit coupling, with no atom moved.", "Coordinates of k are in the reciprocal axes of the conventional cell."], "caution": "Some of these results are doubtful; see the notes after them.", "values": {"r²SCAN_gap_without_the_coupling_eV": 0.74, "r²SCAN_gap_with_the_coupling_eV": 0.7, "valence_top_at": "near k = (0, 0, 0.08)", "conduction_bottom_at": "near k = (0.04, 0, 0)", "valence_spin_splitting_meV": 27, "valence_spin_splitting_coefficient_α_eV_Å": 0.18, "conduction_spin_splitting_meV": 12, "conduction_spin_splitting_coefficient_α_eV_Å": 0.15}, "structure": {"cell": {"a": 7.567, "c": 6.769}, "sites": [["Ta", "3d", 0.1283, 0.8717, 0], ["S", "1a", 0, 0, 0.2545], ["I", "1b", "1/3", "2/3", 0.7878], ["I", "3d", 0.5022, 0.4978, 0.2289], ["I", "3d", 0.8312, 0.1688, 0.7255]], "relaxed_in": "r²SCAN+rVV10", "starting_structure": "a calculated one, made by putting other elements into a structure from the Materials Project or the Crystallography Open Database and relaxing it with the learned potential PET-OMat"}, "ground_state": {"method": "r²SCAN+rVV10", "program": "dft", "energy_above_hull_meV_per_atom": 0, "magnetic_order": "none"}, "notes_on_the_results": {"notes": ["r²SCAN's gap with the coupling, 0.70 eV, is well under HSE06's with spin–orbit coupling, 1.21, which can make the spin splittings many times too large.", "Without the coupling, neither edge is a threefold level that lies clear of the other bands, so no split-off energy is given.", "Spins at the valence edge: the band's two branches lie 27 meV apart. The edge lies 0.077 Å⁻¹ from Γ, where time reversal makes them meet, and 7.2 meV higher than the band there. Near Γ they part by 2αk, with a linear coefficient α of 0.18 eV Å along [0 0 1] and next to nothing across it. The two branches carry next to no spin.", "Spins at the conduction edge: the band's two branches lie 12 meV apart. The edge lies 0.040 Å⁻¹ from Γ, where time reversal makes them meet, and 1.4 meV lower than the band there. Near Γ they part by 2αk, with a linear coefficient α of 0.15 eV Å across [0 0 1] and next to nothing along it. The spins circle round the point at right angles to k, in Rashba's pattern. Their component along any one axis makes up at most 50% of their squared length, with each direction of k weighted by its splitting squared. Rashba's pattern makes up 100% of the spins' squared length, with the same weights.", "The remaining notes are on the crystal's structure and ground state.", "At its size, the gap in r²SCAN+rVV10 is typically 20 to 40% too narrow, by our tests, and can be under half the real one."]}, "run_times": {"this_property": ["r²SCAN single point, 2 runs (11 atoms): 11 s (36 k-points) and 21 s (150 k-points) on 4 vCPUs (Intel Xeon).", "r²SCAN single point with band energies (11 atoms, 80 k-points, bands at 51 k-points): 20 s on 16 vCPUs (Intel Xeon).", "r²SCAN single point with band energies (11 atoms, 80 k-points, bands at 22 k-points): 31 s on 4 vCPUs (Intel Xeon).", "r²SCAN+SOC single point with band energies (11 atoms, 48 k-points, with a search for the band edges over many further k-points): 28 s on 16 vCPUs (AMD EPYC).", "Together these used 17 vCPU-minutes."]}}